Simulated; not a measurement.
{"formula": "K2Na3TlBr6", "space_group": "C2/m", "property": "orbital make-up of the electronic states", "method": {"name": "r²SCAN+rVV10, with Löwdin's projections of the states", "program": "our DFT code", "known_error": "In our tests on 61 crystals, our DFT code and VASP agreed within 0.05 eV on a centre and 1 point on a share nine times in ten, but another choice of orbitals often changes a share by 10 to 60% of itself, and typically moves a centre by 0.1 eV, or by 0.3 for an early metal's d and 0.7 for a metal's p."}, "notes": ["Our DFT code projects the states on free atoms' orbitals, made orthogonal by Löwdin's method, and our own script averages over energy, so counts and shares are approximate.", "A shell's centre is the mean energy of the middle 80% of its filled states, over all its element's atoms, and its marks are the means around their 10% and 90% points. Its count includes its share of the bonds, so a formally empty shell has one too.", "Energies are from the valence-band top, and states are counted down to −17 eV. A shell may have gaps between its marks, so its centre is a mean and needn't be a level. Weight in a distant band can pull a mark far out, and the centre too.", "The shares of the highest filled and the lowest empty state are means over any states that are degenerate with them. Those within 0.3 eV can differ, since a flatter band nearby can outweigh that state.", "The rest of the states lies in shells that aren't named, such as most elements' outer s, or in no orbital, as between the atoms. Most metals' empty p shells aren't projected on, so their neighbours' counts and shares take in part of that weight.", "These states are calculated without spin–orbit coupling, which would split Br 4p and Tl 6p.", "The remaining notes are on the crystal's structure and ground state.", "Without spin–orbit coupling, the gap in r²SCAN+rVV10 of a halide of Tl or Pb is typically about 10% too narrow.", "With spin–orbit coupling a gap in r²SCAN+rVV10 is usually too narrow, so it needn't be nearer the real one than the gap without."], "structure": {"cell": {"a": 19.345, "b": 4.361, "c": 8.908, "beta": 104.99}, "sites": [["K", "4i", 0.3344, 0, 0.1706], ["Na", "2a", 0, 0, 0], ["Na", "4i", 0.3336, 0, 0.6698], ["Tl", "2c", 0, 0, 0.5], ["Br", "4i", 0.1613, 0, 0.0955], ["Br", "4i", 0.174, 0, 0.5665], ["Br", "4i", 0.4932, 0, 0.7701]], "relaxed_in": "r²SCAN+rVV10", "starting_structure": "a calculated one from the Alexandria database"}, "values": {"filled_shells": {"K 3p": {"electrons_per_atom": 6.0, "centre_eV": -12.41, "lower_mark_eV": -12.6, "upper_mark_eV": -12.3}, "Tl 6s": {"electrons_per_atom": 1.9, "centre_eV": -3.47, "lower_mark_eV": -4.6, "upper_mark_eV": -0.3}, "Tl 6p": {"electrons_per_atom": 0.9, "centre_eV": null, "lower_mark_eV": null, "upper_mark_eV": -1.4}, "Br 4p": {"electrons_per_atom": 5.7, "centre_eV": -1.58, "lower_mark_eV": -2.4, "upper_mark_eV": -1.0}}, "shares_within_0.3_eV_of_the_valence_band_top_percent": {"Br 4p": 72, "Tl 6s": 26, "the rest": 2}, "shares_within_0.3_eV_of_the_conduction_band_bottom_percent": {"Tl 6p": 72, "Br 4p": 13, "the rest": 14}, "shares_of_the_highest_filled_state_percent": {"Br 4p": 73, "Tl 6s": 26, "the rest": 1}, "shares_of_the_lowest_empty_state_percent": {"Tl 6p": 74, "Br 4p": 14, "the rest": 12}}, "ground_state": {"method": "r²SCAN+rVV10", "program": "our DFT code", "energy_above_hull_meV_per_atom": 19, "magnetic_order": "none"}, "notes_on_the_results": {"notes": ["Part of Tl 6p lies far down, among the s bands, which pull its lower mark down to −13.8 eV, and can pull its centre too, which comes out at −3.84 eV, so neither is given as a value.", "The highest energy at which K 3p holds most of the states is −12.26 eV, and the next band begins 2.25 eV above that."]}, "run_times": {"this_property": ["Our DFT code, r²SCAN+rVV10 single point with density of states (12 atoms, 108 k-points, 1,183-point k-mesh for the density of states): 86 s on 16 vCPUs (Intel Xeon)."]}}